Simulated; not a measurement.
{"property": "adsorption energy", "adsorbate": "XeF2", "adsorbate_name": "xenon difluoride", "adsorbate_formula": "F2Xe", "surface": "TiN(111), with a full layer of O in the places of the next N, and H on one O in three", "series": ["Adsorption of fluorinating gases on TiN(111), with a full layer of O in the places of the next N, and H on one O in three, changing the gas", "Adsorption of XeF2 on the metals, nitrides and oxides that meet in selective deposition, changing the surface", "Adsorption of XeF2 on TiN(111), changing how the surface is ended"], "definition": "The energy of the slab with one adsorbate, less those of the relaxed clean slab and the free adsorbate, so that a negative one means binding. It has no zero-point, thermal or spin–orbit term.", "method": "Plane-wave PAW DFT, with a dipole correction and Gaussian smearing of 0.2 eV, extrapolated to none. r²SCAN+rVV10 relaxed the slabs at a cutoff of 570 eV with a shifted 2×2 mesh, and their energies are single points with a shifted 3×3 mesh. rev-vdW-DF2 and vdW-DF2 each relaxed the lowest structure and its references again, with no search of its own (so a looser form may be lower in it) and with the slab scaled to its own lattice, at 510 eV (570 for vdW-DF2). The free adsorbate is in a box, at Γ with 0.01 eV of smearing. The DFT code's cutoffs are the middle of a smooth edge, and its single points have its search for lower electronic states. The slab's runs have no spin.", "slab": "The slab was cut from the bulk crystal, with 7 atomic layers, of which 4 are Ti. The lowest 3 are held at the bulk's places. A held layer of O covers its back. Its cell has 48 Ti, 36 N, 24 O and 4 H, and one adsorbate on one side, which is 1.08 per nm².", "search": "The learned potential PET-MAD with D3 and another learned potential proposed poses from 208 starts and 24 further moves. DFT took a few steps in 9 trials, and went on to relax 4. The search was for the whole molecule, and didn't look for its reactions, whose products may lie much lower. Starts were put in contact, so a barrier may lie between the gas and a structure here.", "known_errors": "This sort of face wasn't checked against measurements. On others r²SCAN+rVV10 mostly bound small adsorbates too strongly, with mean errors of 23% for atoms, radicals and CO on bare metals, 31% for other molecules there and 41% on bare conducting compounds. Against the RPA on its own structures, on Cu, Ru, Mo and TiN, r²SCAN+rVV10 bound molecules more strongly by 0.42 eV on average (44%, in 38 cases), and atoms and radicals by 0.45 eV (12%, in 17). rev-vdW-DF2 did so by 21% and 13%. In 70 random cases, two searches that were at least as thorough as this one differed by over 0.05 eV in five (by up to 1.2 eV, or about 50%), and in a sixth only one of them found a minimum with the molecule whole. So a lower structure is missed in a few per cent or more. In 25 cases, 1.3 to 2 times the area moved the energy by 0.02 eV on average (1%), and 0.19 at most. On ten metallic faces two more held layers moved CO's and O's energies by 0.06 eV on average (2%), and by 0.13 at most.", "notes": ["The full, ordered layer is an idealised ending."], "outcome": "No start stayed whole when DFT relaxed it, even one that began with no bond to the surface, so there is no value for the whole adsorbate. The rest is for the lowest product of those starts or of the same at other sites, which needn't be the lowest that there is.", "energy_of_that_product_eV": {"r²SCAN+rVV10": -6.87, "rev-vdW-DF2": -6.16, "vdW-DF2": -7.22}, "agreement": "The 3 functionals agree on the sign. They span 1.06 eV, or 15% of r²SCAN+rVV10's value.", "in_r²SCAN+rVV10": {"geometry": {"about": "A bond here is a distance within 0.4 Å of the sum of two covalent radii, or 0.3 Å with H.", "binding": "It is split into Xe (with no bond to the surface) and 2 × F (bonded to the surface's Ti). Within the adsorbate 2 Xe–F bonds opened. Within the slab 3 Ti–N bonds opened.", "bonds_to_the_surface": {"adsorbate F (which had bonds to 1 Xe) to surface Ti (which had 3 N and 3 O among its neighbours)": {"ang": [1.8, 1.82], "bond_index_ICOBI": [0.78, 0.76]}}, "hydrogen_bonds_ang": [{"surface O–H···F": 1.83}], "height_of_its_lowest_F_over_the_outermost_O_ang": 2.1, "largest_move_in_the_slab_but_for_H_ang": {"Ti": 2.11}, "shortest_distance_to_its_periodic_images_ang": 6.64}, "rVV10's_term_within_the_whole_eV": -0.1, "bader_charges_e": {"net_on_the_adsorbate's_atoms": -1.31, "at_its_closest_bonds_before_and_after": {"adsorbate F (which had bonds to 1 Xe)": [-0.6, -0.67], "surface Ti (which had 3 N and 3 O among its neighbours)": [1.99, 2.35]}}, "dipole_of_the_free_adsorbate_debye": 0.0, "work_function_clean_and_covered_eV": [3.53, 4.4], "d_band_centre_of_the_clean_site_from_the_fermi_level_eV": {"Ti": 0.76}, "structure": {"about": "In Å, from the slab's nearest atom, with z along the outward normal.", "cell_ang": [[10.347, 0.0, 0.0], [-5.174, 8.961, 0.0], [0.0, 0.0, 31.0]], "adsorbate": ["Xe 0.42 3.35 2.33", "F -1.47 0.02 1.07", "F 1.12 -0.05 1.41"], "nearest_atoms_of_the_slab": ["Ti 0.00 0.00 0.00", "H -2.93 0.00 -0.02", "H 2.55 0.00 -0.05", "O 2.09 0.01 -0.90", "O -3.10 0.01 -0.98", "O -0.47 1.50 -0.96", "O -0.48 -1.49 -0.96", "H -0.46 4.45 -0.02", "Ti -2.15 1.52 -2.13", "O -0.50 4.48 -0.98", "Ti -2.16 -1.50 -2.14", "O 2.10 2.99 -1.08", "N -1.42 0.01 -3.32", "N 1.26 -1.52 -3.32", "N 1.26 1.53 -3.31"]}}, "as_the_other_functionals_relaxed_it": {"rev-vdW-DF2": {"lattice_longer_by_percent": 0.1, "bond_from_its_F_to_Ti_ang": 1.81}, "vdW-DF2": {"lattice_longer_by_percent": 2.5, "bond_from_its_F_to_Ti_ang": 1.84}}, "orbital_levels_from_the_vacuum_eV": {"about": "An empty level within 1.2 eV of the vacuum is left out.", "r²SCAN+rVV10": {"free_adsorbate": {"highest_filled": -8.55, "lowest_empty": -3.85}}}, "runs_below": "They are those on the slab with its adsorbate, and any that ran out of memory. The references' had like inputs, and are left out with their warnings. The first steps were stopped after six on purpose, which the DFT code can call a failure.", "run_times": ["relaxations with a learned potential, and not DFT (115 atoms): 31 s on one shared H100.", "search for poses with the learned potential PET-MAD-S 1.6.0 and D3 (115 atoms): 494 s on 16 vCPUs (Intel Xeon).", "r²SCAN+rVV10 first steps from several poses in the DFT code, 3 runs (115 atoms): 320 to 725 s each on 8 vCPUs (AMD EPYC).", "r²SCAN+rVV10 relaxation, 3 runs (115 atoms): 872 to 2,165 s each on 8 vCPUs (Intel Xeon).", "run in the DFT code that needed more memory, 2 runs: 444 to 596 s each on 8 vCPUs (AMD EPYC).", "r²SCAN+rVV10 single point (115 atoms): 603 s on 16 vCPUs (Intel Xeon).", "r²SCAN+rVV10 single point (115 atoms): 1,272 s on 8 vCPUs (Intel Xeon).", "rev-vdW-DF2 relaxation (115 atoms): 209 s on 8 vCPUs (AMD EPYC).", "rev-vdW-DF2 single point (115 atoms): 261 s on 8 vCPUs (Intel Xeon).", "vdW-DF2 relaxation (115 atoms): 875 s on 8 vCPUs (Intel Xeon).", "vdW-DF2 single point (115 atoms): 129 s on 16 vCPUs (Intel Xeon)."]}